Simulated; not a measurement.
{"formula": "LaPd2Ge2", "space_group": "P4/nmm", "property": "Bader charges", "method": {"name": "r²SCAN, with Bader's analysis of the density", "program": "our DFT code", "known_error": "In our tests on over 100 crystals, our DFT code's and VASP's mean charges of an element differed by 0.01 e in the median, and by about 0.3 e at most, in perchlorates, where our DFT code's match a calculation with all the electrons."}, "notes": ["Sites are numbered by element in the order of the structure's list, and are given only where an element's atoms differ by 0.05 e or more.", "A Bader charge is not an oxidation state: in a salt it's usually smaller, and in an alloy it also counts how the atoms share the space.", "Our own script averages the atoms' charges, and gives any maximum of the density on a bond between two like atoms of a non-metal or metalloid to those atoms.", "Electrons between the atoms, as in an electride, count as an atom's unless the density has a maximum there."], "values": {"mean_charges_e": {"La": 1.61, "Pd": -0.73, "Ge": -0.07}, "charges_of_unlike_sites_e": {"Pd1": -0.62, "Pd2": -0.85, "Ge1": -0.05, "Ge2": -0.1}, "mean_basin_volumes_Å3": {"La": 21.6, "Pd": 20.1, "Ge": 17.8}}, "structure": {"origin_choice": 2, "cell": {"a": 4.405, "c": 10.043}, "sites": [["La", "2c", 0.25, 0.25, 0.2538], ["Pd", "2a", 0.75, 0.25, 0], ["Pd", "2c", 0.25, 0.25, 0.6243], ["Ge", "2b", 0.75, 0.25, 0.5], ["Ge", "2c", 0.25, 0.25, 0.8727]], "relaxed_in": "r²SCAN", "starting_structure": "a calculated one from the Alexandria database"}, "ground_state": {"method": "r²SCAN", "program": "our DFT code", "energy_above_hull_meV_per_atom": 0, "magnetic_order": "none"}, "run_times": {"this_property": ["Our DFT code, r²SCAN single point with Bader charges (10 atoms, 432 k-points): 28 s on 4 vCPUs (AMD EPYC)."]}}